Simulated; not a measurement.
{"formula": "Rb2LiMnCl6", "space_group": "P-3m1", "property": "magnetic moments under pressure", "method": {"name": "r²SCAN+U+rVV10 (U = 1.7 eV on Mn), from cells of slightly less and more volume with the shape and atoms relaxed, at 0 K", "program": "dft", "known_error": "In our tests of r²SCAN on three strongly magnetic metals, the net moment's fall with pressure was within 12% of the measured one in two of them, but three times too small in YFe₂, and in 29 crystals whose d ln m/d ln V was 1 or more, another meta-GGA found no magnetic order in half, and typically differed by a factor of two in the rest."}, "notes": ["The remaining notes are on the crystal's structure and ground state.", "r²SCAN+U+rVV10 can choose the wrong magnetic order, or give one to a crystal that really has none."], "caution": "Some of these results are doubtful; see the notes after them.", "structure": {"cell": {"a": 6.883, "c": 5.972}, "sites": [["Rb", "2d", "1/3", "2/3", 0.2572], ["Li", "1a", 0, 0, 0], ["Mn", "1b", 0, 0, 0.5], ["Cl", "6i", 0.1633, 0.8367, 0.7365]], "relaxed_in": "r²SCAN+U+rVV10 (U = 1.7 eV on Mn)", "starting_structure": "a calculated one, made by putting other elements into a structure from the Materials Project or the Crystallography Open Database and relaxing it with the learned potential PET-OMat"}, "values": {"log_moment_slope_with_log_volume": 0.11, "hydrostatic_bulk_modulus_GPa": 21.3}, "ground_state": {"method": "r²SCAN+U+rVV10", "program": "dft", "energy_above_hull_meV_per_atom": 11, "magnetic_order": "ferromagnetic", "kind_of_order_is_decided_in_this_method": false}, "notes_on_the_results": {"notes": ["With 2% less and more volume (steps of 0.02 in ln V), and the shape and atoms relaxed, in the same magnetic order, the pressure changes by +0.45 and −0.41 GPa, which is a bulk modulus of 21.3 GPa. Each 1% of volume changes a by 0.32% and c by 0.35%.", "The integral of the spin density's size, which is 0.47 μB per atom, changes by −0.20% when squeezed and by +0.22% when stretched, so d ln m/d ln V is 0.11. The net moment doesn't change.", "Its elastic constants didn't settle whether the structure is mechanically stable, and these results are for it with its symmetry kept.", "The remaining notes are on the crystal's structure and ground state.", "The magnetic order is undecided, since the lowest states are too close to rank with confidence.", "The Mn ions lie on a symmetry axis and, by a rough count from the net moment, may have their d level partly filled. Uniform strains that split it led to no clearly lower state, but no run started from a Jahn–Teller distortion that alternates from ion to ion. So r²SCAN+U+rVV10 could have missed a gap that needs such a distortion, or an order of the orbitals or charges.", "The crystal comes out as a metal with its U, which suits insulators: a U favours moments, and an order of charges or orbitals that would open a gap can be missed."]}, "run_times": {"this_property": ["r²SCAN+U+rVV10 relaxation in a fixed cell, 5 runs (10 atoms, 441 k-points, spin-polarised): from 19 s to 29 s (both of those: 1 step) on 16 vCPUs (Intel Xeon), summing to 2.0 min."]}}